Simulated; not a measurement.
{"formula": "Na2Ta2SeS3", "space_group": "P3m1", "property": "band gap", "method": {"name": "HSE06, without phonons or spin–orbit coupling, but for the values that name the coupling", "program": "dft", "known_error": "In our tests on 27 semiconductors to which it gave under 1 eV, HSE06 missed the measured gap by 0.2 eV on average."}, "notes": ["HSE06's band edges were sought on its k-mesh, at points where the ground state's bands lie at or near their edges, and where its own levels pointed to a narrower gap. So a place that symmetry doesn't fix is usually taken from those bands, and is only rough.", "The change that spin–orbit coupling makes to the gap is from HSE06 made self-consistent with it.", "Coordinates of k are in the reciprocal axes of the conventional cell."], "values": {"band_gap_eV": 0.99, "gap_type": "indirect", "valence_top_at": "Γ", "conduction_bottom_at": "near k = (0.15, 0.15, 0)", "least_direct_gap_eV": 1.6, "least_direct_gap_at": "H", "band_gap_with_spin_orbit_eV": 0.96, "least_direct_gap_with_spin_orbit_eV": 1.4}, "structure": {"cell": {"a": 3.426, "c": 14.375}, "sites": [["Na", "1a", 0, 0, 0], ["Na", "1a", 0, 0, 0.4909], ["Ta", "1a", 0, 0, 0.2446], ["Ta", "1a", 0, 0, 0.735], ["Se", "1b", "1/3", "2/3", 0.8521], ["S", "1b", "1/3", "2/3", 0.6283], ["S", "1c", "2/3", "1/3", 0.1372], ["S", "1c", "2/3", "1/3", 0.3519]], "relaxed_in": "r²SCAN", "starting_structure": "a calculated one from the Open Quantum Materials Database"}, "ground_state": {"method": "r²SCAN", "program": "dft", "energy_above_hull_meV_per_atom": 7, "band_gap_eV": 0.73, "band_gap_with_spin_orbit_eV": 0.71, "magnetic_order": "none"}, "run_times": {"this_property": ["HSE06 single point with band energies, 2 runs (8 atoms): 8 s (36 k-points, bands at 2 k-points) and 24 s (144 k-points, bands at 6 k-points) on 16 vCPUs (AMD EPYC).", "HSE06 single point (8 atoms, 144 k-points): 28 s on 16 vCPUs (Intel Xeon).", "HSE06+SOC single point with band energies (8 atoms, 36 k-points, bands at 2 k-points): 49 s on 16 vCPUs (AMD EPYC).", "Together these used 29 vCPU-minutes."]}}